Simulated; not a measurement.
{"formula": "LaPdGa4", "space_group": "Cmcm", "property": "plasma frequency and Fermi velocity", "method": {"name": "r²SCAN", "program": "The DFT code and BoltzTraP2 26.3.1", "known_error": "In our tests on 28 metals, its plasma frequencies missed the measured ones by 13% in the median and were mostly too high, most of all in the magnets Fe and FeSn, at 1.7 and 2.6 times the measured."}, "notes": ["BoltzTraP2 interpolated the bands from 1112 irreducible k-points. The sums over the Fermi surface are at 300 K, without spin–orbit coupling. The plasma frequency is Drude's, unscreened. All electrons are taken to have one mean free path λ, which isn't calculated. Correlations that make electrons heavier are left out."], "values": {"plasma_frequency_eV": 4.53, "rms_fermi_velocity_1e5_m_per_s": 7.08, "resistivity_times_mean_free_path_1e-16_ohm_m2": 18.2, "lowest_plasma_frequency_eV": 3.69, "highest_plasma_frequency_eV": 5.02, "resistivity_times_mean_free_path_along_best_axis_1e-16_ohm_m2": 15.4, "resistivity_times_mean_free_path_along_worst_axis_1e-16_ohm_m2": 24.9}, "structure": {"cell": {"a": 4.36, "b": 15.918, "c": 6.679}, "sites": [["La", "4c", 0, 0.3829, 0.25], ["Pd", "4c", 0, 0.7221, 0.25], ["Ga", "4a", 0, 0, 0], ["Ga", "4c", 0, 0.5687, 0.25], ["Ga", "8f", 0, 0.1808, 0.0544]], "relaxed_in": "r²SCAN", "starting_structure": "a calculated one from the Alexandria database"}, "ground_state": {"method": "r²SCAN", "program": "dft", "energy_above_hull_meV_per_atom": 64, "magnetic_order": "none"}, "notes_on_the_results": {"notes": ["The plasma frequency is 5.02 eV along a, 4.78 along c and 3.69 along b, with a root mean square of 4.53. On their own k-mesh, these sums have 0.30 states per eV and atom at the Fermi level.", "The resistivity times λ is 15.4 × 10⁻¹⁶ Ω m² along a, 16.7 along c and 24.9 along b, with a harmonic mean of 18.2."]}, "run_times": {"this_property": ["r²SCAN single point with band energies, 7 runs (12 atoms, 200 k-points): from 11 s (bands at 80 k-points) to 46 s (bands at 1,112 k-points) on 16 vCPUs (AMD EPYC), summing to 2.8 min.", "BoltzTraP2, band interpolation and Boltzmann transport, 4 runs (12 atoms, 6 bands): from 6 s (80 irreducible k-points) to 11 s (1,112 irreducible k-points) on 4 vCPUs (AMD EPYC), summing to 31 s.", "Together these used 47 vCPU-minutes."]}}